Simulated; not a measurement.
{"formula": "Cu2MgV2O8", "space_group": "P2_1/c", "property": "altermagnetism and spin splitting", "method": {"name": "r²SCAN+U (U = 3 eV on Cu and 1 eV on V)", "program": "dft", "known_error": "Its classing of a given order agreed with a second analysis for all 137 antiferromagnets in our tests, and r²SCAN overstated the largest splitting by 40% in the one metal that we set against photoemission (Yang et al., arXiv:2405.12575)."}, "notes": ["These values belong to the calculated collinear order, which may well not be the real one, and another order would have others.", "In the calculated order, spins are opposed in all of the Cu1–Cu2 pairs at 3.20 Å and in none of the Cu1–Cu1 pairs at 3.42 Å. An element's sites are numbered as they come in the structure. The real crystal's pattern can be another.", "The remaining notes are on the crystal's structure and ground state.", "In our tests on ten oxides and oxychlorides of divalent Cu, the gap in r²SCAN with a U missed measured ones by 0.4 eV on average, and was from 1.0 too narrow to 0.4 too wide.", "r²SCAN+U can choose the wrong magnetic order, or give one to a crystal that really has none."], "caution": "Some of these results are doubtful; see the notes after them.", "values": {"is_altermagnet": true, "largest_spin_moment_within_a_sphere_μB": 0.71, "wave_type": "d", "mean_splitting_in_the_top_1_eV_of_filled_states_eV": 0.018, "mean_splitting_in_the_bottom_1_eV_of_empty_states_eV": 0.007, "largest_splitting_in_those_filled_states_eV": 0.098, "is_clearly_below_other_sorts_of_order": false, "best_other_order_less_best_altermagnet_meV_per_magnetic_atom": -0.1}, "structure": {"cell": {"a": 6.445, "b": 8.261, "c": 11.584, "beta": 90.29}, "sites": [["Cu", "4e", 0.1239, 0.0567, 0.376], ["Cu", "4e", 0.2639, 0.6851, 0.3726], ["Mg", "4e", 0.3875, 0.162, 0.95], ["V", "4e", 0.1085, 0.5856, 0.6333], ["V", "4e", 0.3958, 0.0396, 0.653], ["O", "4e", 0.0096, 0.0992, 0.1414], ["O", "4e", 0.0787, 0.2155, 0.9152], ["O", "4e", 0.1631, 0.5116, 0.0941], ["O", "4e", 0.1863, 0.6311, 0.7742], ["O", "4e", 0.31, 0.575, 0.5304], ["O", "4e", 0.3749, 0.0383, 0.7975], ["O", "4e", 0.4179, 0.105, 0.3849], ["O", "4e", 0.4623, 0.2322, 0.6055]], "relaxed_in": "r²SCAN+U (U = 3 eV on Cu and 1 eV on V)", "starting_structure": "a measured one from the Crystallography Open Database"}, "ground_state": {"method": "r²SCAN+U", "program": "dft", "energy_above_hull_meV_per_atom": 0, "magnetic_order": "antiferromagnetic"}, "notes_on_the_results": {"notes": ["It is an altermagnet, of d-wave type. No translation or inversion takes one spin's atoms to the other's, but a twofold screw rotation does. So the two spins' bands are split, with a sign that changes across two surfaces through Γ. Of the orders that were searched, the best that isn't an altermagnet lies within 0.5 meV per Cu of it, which is too close to rank. That compares the best order of each sort on the structure and k-points of the search's rougher runs, and so leaves out what each gains by relaxing. An order that alternates from cell to cell is no altermagnet. For each of the 7 distinct ways to double the cell, the one that is most like this order was also run, with no atom moved from this order's own relaxed structure. The lowest of those, which alternates across the (100) planes, lies within 0.5 meV per Cu of it, which is too close to rank. The energy that is given for the best other order counts the lowest of the doubled cells too.", "The splittings leave out spin–orbit coupling, and are between each band and the same band of the other spin at its k-point. A mean splitting is over a mesh of 251 k-points that is skewed to keep off the planes where symmetry allows no splitting. The largest splitting found in the top 1 eV of the filled states is 0.098 eV, between −0.42 and −0.33 eV from the valence top, at a point near k = (0.4, 0.33, −0.17). Bands are paired in order of energy, which understates a splitting where they cross. Here k is in the reciprocal axes of the conventional cell."]}, "run_times": {"this_property": ["r²SCAN+U single point with band energies (52 atoms, 72 k-points, bands at 125 k-points, spin-polarised): 3.9 min on 16 vCPUs (AMD EPYC).", "r²SCAN+U single point, 8 runs (spin-polarised): from 56 s (52 atoms, 32 k-points) to 2.8 min (104 atoms, 16 k-points) on 16 vCPUs (AMD EPYC), summing to 14 min.", "Together these used 4.8 vCPU-hours."]}}